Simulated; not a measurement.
{"formula": "Zr2MoIn", "space_group": "P4/mmm", "property": "orbital make-up of the electronic states", "method": {"name": "r²SCAN, with Löwdin's projections of the states", "program": "our DFT code", "known_error": "In our tests on 61 crystals, our DFT code and VASP agreed within 0.05 eV on a centre and 1 point on a share nine times in ten, but another choice of orbitals often changes a share by 10 to 60% of itself, and typically moves a centre by 0.1 eV, or by 0.3 for an early metal's d and 0.7 for a metal's p."}, "notes": ["Our DFT code projects the states on free atoms' orbitals, made orthogonal by Löwdin's method, and our own script averages over energy, so counts and shares are approximate.", "A shell's centre is the mean energy of the middle 80% of its filled states, over all its element's atoms, and its marks are the means around their 10% and 90% points. Its count includes its share of the bonds, so a formally empty shell has one too.", "Energies are from the Fermi level, and states are counted down to −17 eV. A shell may have gaps between its marks, so its centre is a mean and needn't be a level. Weight in a distant band can pull a mark far out, and the centre too.", "Densities of states are of both spins, and are converged to about 5%, except beside narrow peaks and in dips. Those at the Fermi level are averaged over about 0.1 eV, so beside a steep edge they take in its tail.", "The rest of the states lies in shells that aren't named, such as most elements' outer s, or in no orbital, as between the atoms. Most metals' empty p shells aren't projected on, so their neighbours' counts and shares take in part of that weight.", "These states are calculated without spin–orbit coupling, which would split In 5p."], "structure": {"cell": {"a": 3.483, "c": 6.745}, "sites": [["Zr", "2g", 0, 0, 0.2253], ["Mo", "1c", 0.5, 0.5, 0], ["In", "1d", 0.5, 0.5, 0.5]], "relaxed_in": "r²SCAN", "starting_structure": "a calculated one, made by putting other elements into a structure from the Materials Project or the Crystallography Open Database and relaxing it with the learned potential PET-OMat"}, "values": {"filled_shells": {"Zr 4d": {"electrons_per_atom": 3.0, "centre_eV": -1.72, "lower_mark_eV": -3.8, "upper_mark_eV": -0.5}, "Mo 4d": {"electrons_per_atom": 5.4, "centre_eV": -1.53, "lower_mark_eV": -2.9, "upper_mark_eV": -0.5}, "In 5s": {"electrons_per_atom": 1.1, "centre_eV": -6.04, "lower_mark_eV": -7.7, "upper_mark_eV": -3.1}, "In 5p": {"electrons_per_atom": 2.4, "centre_eV": -2.35, "lower_mark_eV": -5.4, "upper_mark_eV": -0.5}}, "states_at_the_fermi_level_per_eV_per_atom": 0.55, "mean_states_per_eV_per_atom_in_ranges_from_the_fermi_level": {"−1.5 to 0 eV": 1.19, "−0.3 to 0 eV": 0.58, "0 to 0.3 eV": 0.56, "0 to 1.5 eV": 0.52}, "shares_at_the_fermi_level_percent": {"Zr 4d": 44, "Mo 4d": 31, "In 5p": 16, "the rest": 8}, "states_at_the_fermi_level_per_eV_per_atom_of_its_element": {"Zr 4d": 0.49, "Mo 4d": 0.7, "In 5s": 0.009, "In 5p": 0.36}}, "ground_state": {"method": "r²SCAN", "program": "our DFT code", "energy_above_hull_meV_per_atom": 9, "magnetic_order": "none"}, "notes_on_the_results": {"notes": ["Within 1.5 eV of the Fermi level the density of states, per eV and atom and averaged over about 0.1 eV, is highest (1.77) at −1.30 eV. It stays above half of that from −1.93 to −0.43 eV, which reaches beyond those 1.5 eV. Within 1.5 eV of the Fermi level it is lowest (0.22) at +0.60 eV."]}, "run_times": {"this_property": ["Our DFT code, r²SCAN single point with density of states (4 atoms, 600 k-points, 3,610-point k-mesh for the density of states): 23 s on 4 vCPUs (AMD EPYC)."]}}